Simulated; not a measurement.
{"material": "amorphous Si₇₀K₃₀ oxide", "family": "silicate glasses and oxynitrides", "design": {"base": "Si", "second": "K", "second_percent": 30, "third": null, "third_percent": 0, "fourth": null, "fourth_percent": 0, "nitrogen": 0}, "nominal_atomic_percent": {"K": 11.76, "O": 60.78, "Si": 27.45}, "method": "The learned potential PET-MAD-S 1.6 cooled 6 melts of about 102 atoms (starting temperature 3500 to 4400 K) at 77 to 96 K/ps, with its pressure corrected to DFT's, to 45% of their starting temperature, and then to 300 K in a few ps. r²SCAN+rVV10 then relaxed each glass's atoms and volume at 0 K. Springs kept the hot anions from pairing. So fast a quench leaves more disorder than a real glass has, and the composition may really crystallise or unmix. VASP then calculated the cells in r²SCAN+rVV10 at one k-point, without spin. A cell counts as relaxed if no force is over 0.15 eV/Å. A learned potential proposes how the ions follow a strain or a field, and directions in which it slides are pinned. That can leave one cell's modulus a fifth too high. The moduli are Voigt's averages, an upper bound. Neighbours are counted within 1.32 times the cation's usual distance to its three nearest anions, and their means are over the cations. The mean bond length averages each kind of bond's median. The formation energy is from the elements' crystals and molecules, whose runs had their own cutoff and k-meshes, with no correction. The electrons' responses are plain r²SCAN's. The spectrum is of independent electrons on a finer mesh, with the empty bands raised by HSE06's shift. Tauc's line is fitted where α is 30,000 to 200,000 per cm, and no gap is given where it ends well below the cells' lowest transitions. The index is at 633 nm, from ε∞ in a finite field, with that spectrum's dispersion.", "check_against_measurements": {"summary": "Against measurements on dense films and bulk glasses of oxides and oxynitrides, this method's mean error, and its root-mean-square error in a change, were: density 1% low and 5% (45 cases); Young's modulus 18% low and 21% (29 cases); index 1% high and 3% (34 cases); dielectric constant κ 3% low and 37% (76 cases); Tauc gap 13% low and 23% (31 cases, and 1 with no value). Over amorphous materials of all sorts, they were 1% high and 2% for 50 bond lengths, and 1% high and 13% for 53 coordination numbers. No formation energy or thermal conductivity was compared.", "properties": {"density": {"bar": "met", "least_change_taken_as_resolved": "12%"}, "Young's modulus": {"bar": "missed, with an error in a change of 21% (23% among films), against a bar of 11% and 64% for predicting no change", "least_change_taken_as_resolved": "26%"}, "refractive index": {"bar": "missed, with an error in a change of 4.1% among films, against a bar of 3.5% and 19% for predicting no change", "least_change_taken_as_resolved": "7%"}, "dielectric constant κ": {"bar": "missed, with an error in a change of 37% (45% among films), against a bar of 15% and 90% for predicting no change", "least_change_taken_as_resolved": "57%"}, "Tauc gap": {"bar": "missed, with an error in a change of 23%, against a bar of 9% and 39% for predicting no change", "least_change_taken_as_resolved": "26%"}, "mean bond length": {"bar": "missed, with an error in a change of 2.7% among films, against a bar of 2% and 22% for predicting no change", "least_change_taken_as_resolved": "4%"}, "mean coordination number": {"bar": "missed, with an error in a change of 13% (15% among films), against a bar of 10% and 69% for predicting no change", "least_change_taken_as_resolved": "17%"}}}, "density_g_per_cm3": {"mean": 2.267, "standard_error": 0.043, "cells": 6}, "youngs_modulus_gpa": {"mean": 41.096, "standard_error": 3.419, "cells": 6}, "refractive_index": {"mean": 1.468, "standard_error": 0.01, "cells": 4}, "static_dielectric_constant": {"mean": 5.578, "standard_error": 0.366, "cells": 4}, "tauc_gap_ev": {"mean": 6.16, "standard_error": 0.044, "cells": 4}, "mean_coordination": {"mean": 4.825, "standard_error": 0.045, "cells": 6}, "mean_bond_length_angstrom": {"mean": 2.169, "standard_error": 0.008, "cells": 6}, "formation_energy_ev_per_atom": {"mean": -2.845, "standard_error": 0.006, "cells": 6}, "reuss_lower_bound_on_youngs_modulus_gpa": 31.697, "neighbours": {"K": {"O": {"number": 6.681, "median_distance_angstrom": 2.925}}, "O": {"K": {"number": 1.293, "median_distance_angstrom": 2.925}, "Si": {"number": 1.82, "median_distance_angstrom": 1.631}}, "Si": {"O": {"number": 4.03, "median_distance_angstrom": 1.631}}}, "spectrum": {"note": "Near and below the gap it includes the defect states that so fast a quench leaves.", "photon_energy_ev": [5.2, 5.7, 6.2, 6.7, 7.2, 7.7, 8.2, 8.7, 9.2], "epsilon_2": [0.002, 0.021, 0.073, 0.106, 0.132, 0.256, 0.363, 0.511, 0.758]}, "notes_on_the_results": {"remarks": ["HSE06's highest filled and lowest empty levels at Γ, which may be a defect's, lie 4.80, 5.33, 5.22, 5.32 eV apart in the cells. It puts the six levels on each side of the gap 0.97 eV further apart, on average, than r²SCAN does.", "Tauc's line is fitted to the cells' mean r²SCAN spectrum of independent electrons, raised by that much, where α is 30,000 to 200,000 cm⁻¹. α first reaches 10,000 cm⁻¹ at 6.10 eV and 100,000 cm⁻¹ at 8.45 eV.", "The cells' own indices are 1.485, 1.439, 1.471, 1.477, and those cells' mean density is 2.238 g/cm³."]}, "run_times": ["melt and quench on the learned potential PET-MAD-S 1.6 (with VASP's single points, to correct its pressure), 6 runs (102 atoms): 4,562 to 8,726 s each on 4 vCPUs (AMD EPYC).", "r²SCAN+rVV10 relaxation in VASP, 6 runs (102 atoms): 651 to 1,297 s each on 16 vCPUs (AMD EPYC, Intel Xeon).", "r²SCAN response to a field in VASP, 4 runs (102 atoms): 1,361 to 2,521 s each on 16 vCPUs (AMD EPYC).", "r²SCAN+rVV10 force constants in VASP, 4 runs (102 atoms): 808 to 869 s each on 16 vCPUs (AMD EPYC).", "r²SCAN+rVV10 elastic constants in VASP, 6 runs (102 atoms): 963 to 1,626 s each on 16 vCPUs (AMD EPYC, Intel Xeon).", "HSE06 levels in VASP, 4 runs (102 atoms): 131 to 212 s each on 16 vCPUs (AMD EPYC, Intel Xeon).", "r²SCAN optical spectrum in VASP, 4 runs (102 atoms): 603 to 1,096 s each on 16 vCPUs (AMD EPYC)."]}